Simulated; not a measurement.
{"formula": "NpOBr", "space_group": "R-3m", "property": "magnetic ground state among collinear orders", "method": {"name": "r²SCAN+rVV10", "program": "dft", "known_error": "On compounds of Ce, Yb and the actinides in our tests, it told rightly whether a magnet has a net moment or is an antiferromagnet in 29 of 41, and gave moments to 30 of 43 that have no magnetic order."}, "notes": ["The moments are spins alone, and a site's is that within a sphere whose radius is about 0.4 of its atom's shortest bond.", "The values with spin–orbit coupling rest on a further run, with no atom moved and the spins started along c. All the others leave it out. A small change in an actinide's spin doesn't show that the coupling matters little.", "A partly filled 5f shell has several states in r²SCAN, and a calculation can end in one that is up to 0.1 eV per atom above the lowest, with another gap and another ranking of the magnetic orders.", "The moments on neptunium are the spins alone, without the orbital moment, which opposes the spin and is usually as large or larger. The real moments on neptunium, and their order, may be quite different, or they may vanish.", "r²SCAN puts the filled 5f levels of neptunium too high and the empty ones too low, so the real gap may be much wider than r²SCAN's, as it was by 1.5 to 2 eV in our tests of three dioxides.", "With spin–orbit coupling a gap in r²SCAN+rVV10 is usually too narrow, so it needn't be nearer the real one than the gap without."], "caution": "Some of these results are doubtful; see the notes after them.", "structure": {"cell": {"a": 3.952, "c": 30.331}, "sites": [["Np", "6c", 0, 0, 0.216], ["O", "6c", 0, 0, 0.1377], ["Br", "6c", 0, 0, 0.3851]], "relaxed_in": "r²SCAN+rVV10", "starting_structure": "a calculated one from the Alexandria database"}, "values": {"magnetic_order": "antiferromagnetic", "kind_of_order_is_decided_in_this_method": true, "net_moment_μB_per_formula_unit": 0.0, "site_moments_μB": {"Np": [3.3, -3.3]}, "with_spin_orbit": {"sizes_of_spin_moments_μB": {"Np": 3.15}}, "without_it_on_the_same_k_points": {"sizes_of_spin_moments_μB": {"Np": 3.3}}, "list_of_orders_from_another_structure_or_filling": [{"order": "spins opposed in 1/3 of the Np–Np pairs at 3.79 Å, 2/3 at 5.50 Å and 1/3 at 7.39 Å", "energy_meV_per_magnetic_atom": -130}, {"order": "the ground state's order (spins opposed in 2/3 of the Np–Np pairs at 3.79 Å, none at 5.50 Å and 1/3 at 7.39 Å)", "energy_meV_per_magnetic_atom": -130}, {"order": "spins opposed in 2/3 of the Np–Np pairs at 3.79 Å, none at 5.50 Å and 2/3 at 7.39 Å", "energy_meV_per_magnetic_atom": -130}, {"order": "spins opposed in 1/3 of the Np–Np pairs at 3.79 Å, all at 5.50 Å and 1/3 at 7.39 Å", "energy_meV_per_magnetic_atom": -130}, {"order": "spins opposed in all of the Np–Np pairs at 3.79 Å, all at 5.50 Å and none at 7.39 Å", "energy_meV_per_magnetic_atom": -9.9}, {"order": "parallel spins", "energy_meV_per_magnetic_atom": 0}]}, "ground_state": {"method": "r²SCAN+rVV10", "program": "dft", "energy_above_hull_meV_per_atom": 68}, "notes_on_the_results": {"notes": ["By their coarse meshes of k-points, the list's energies can be several meV off.", "The crystal lies 68 meV per atom above another structure of this formula, one built by analogy with a form of PuOBr, in space group P4/nmm.", "Spins are opposed in 2/3 of the Np–Np pairs at 3.76 Å and in 2/3 at 3.95 Å. The spins form (101) layers 1.5 to 1.9 Å apart, two up and two down.", "This is the lowest state found from nine collinear starts. The list's distances and energies, per Np, are from rougher runs with fewer k-points, on the structure to which parallel spins first relaxed. With the two compared states relaxed and with the full k-points, this state lies 16.9 meV per Np below parallel spins. The order that is lowest in the list ends 1.0 meV per Np above this one. The list leaves out further states, from −130 up.", "Parallel spins gain 128 meV per Np by a distortion that changes the crystal's symmetry, to which an opposed order led, and the comparison allows for that. Much of that gain may come from another filling of the f orbitals, and not from the atoms' moves.", "In its magnetic order, a distortion strains the crystal by up to 0.5% and shifts atoms by up to 0.03 Å, which is averaged out in the structure that is given. Before that averaging, Np has 4 O (2 at 2.34, 1 at 2.38 and 1 at 2.41 Å).", "The list is from before parallel spins gained 128 meV per Np, so its differences hold much of that gain, and aren't couplings of the spins."]}}